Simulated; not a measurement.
{"formula": "Fe6ZnGe", "space_group": "P-6m2", "property": "Bader charges", "method": {"name": "r²SCAN, with Bader's analysis of the density", "program": "our DFT code", "known_error": "In our tests on over 100 crystals, our DFT code's and VASP's mean charges of an element differed by 0.01 e in the median, and by about 0.3 e at most, in perchlorates, where our DFT code's match a calculation with all the electrons."}, "notes": ["A Bader charge is not an oxidation state: in a salt it's usually smaller, and in an alloy it also counts how the atoms share the space.", "Our own script averages the atoms' charges, and gives any maximum of the density on a bond between two like atoms of a non-metal or metalloid to those atoms.", "Electrons between the atoms, as in an electride, count as an atom's unless the density has a maximum there.", "The remaining notes are on the crystal's structure and ground state.", "r²SCAN puts the magnetic metals Cr, Fe and Co too low in energy beside many of their compounds, so one that has been made can seem unstable, most of all where that element is among its competing phases.", "r²SCAN can give a metal moments that are too large, or that the real one lacks, and can choose the wrong order."], "structure": {"cell": {"a": 5.168, "c": 4.216}, "sites": [["Fe", "3j", 0.5067, 0.4933, 0], ["Fe", "3k", 0.8268, 0.1732, 0.5], ["Zn", "1a", 0, 0, 0], ["Ge", "1d", "1/3", "2/3", 0.5]], "relaxed_in": "r²SCAN", "starting_structure": "a calculated one from the Alexandria database"}, "values": {"mean_charges_e": {"Fe": 0.09, "Zn": -0.08, "Ge": -0.47}, "mean_basin_volumes_Å3": {"Fe": 11.6, "Zn": 12.4, "Ge": 15.3}}, "ground_state": {"method": "r²SCAN", "program": "our DFT code", "energy_above_hull_meV_per_atom": 45, "magnetic_order": "ferromagnetic"}, "run_times": {"this_property": ["Our DFT code, r²SCAN single point with Bader charges (8 atoms, 1,200 k-points, spin-polarised): 2.0 min on 4 vCPUs (AMD EPYC)."]}}